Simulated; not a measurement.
{"formula": "TiCu2Ga3", "space_group": "Cmmm", "property": "electric field gradients and quadrupole couplings", "method": {"name": "r²SCAN", "program": "dft", "known_error": "In our tests on 74 crystals, 83 quadrupole couplings of various elements lay typically 10% from the measured ones, and within 25% four times in five, though small ones can be far off."}, "notes": ["The gradients are for atoms at rest. Vzz is the tensor's principal value of largest size. A coupling is the size of eQVzz/h, for the isotope's tabulated quadrupole moment Q (Stone, IAEA, INDC(NDS)-0833, 2021). A site's number counts its element's sites in the structure's order."], "caution": "Some of these results are doubtful; see the notes after them.", "structure": {"cell": {"a": 3.811, "b": 11.663, "c": 3.783}, "sites": [["Ti", "2a", 0, 0, 0], ["Cu", "4i", 0, 0.3205, 0], ["Ga", "2c", 0.5, 0, 0.5], ["Ga", "4j", 0, 0.1675, 0.5]], "relaxed_in": "r²SCAN", "starting_structure": "a calculated one from the Alexandria database"}, "values": {"sites": {"Ti": {"Vzz_1e21_V_per_m2": -0.45, "asymmetry": 0.38, "isotope": "49Ti", "quadrupole_coupling_size_MHz": 2.68, "highest_NQR_line_MHz": 0.566}, "Cu": {"Vzz_1e21_V_per_m2": 1.73, "asymmetry": 0.1, "Vzz_axis": "along c", "isotope": "63Cu", "quadrupole_coupling_size_MHz": 9.21, "highest_NQR_line_MHz": 4.61}, "Ga1": {"Vzz_1e21_V_per_m2": 9.25, "asymmetry": 0.4, "isotope": "69Ga", "quadrupole_coupling_size_MHz": 38.3, "highest_NQR_line_MHz": 19.6}, "Ga2": {"Vzz_1e21_V_per_m2": 5.05, "asymmetry": 0.42, "isotope": "69Ga", "quadrupole_coupling_size_MHz": 20.9, "highest_NQR_line_MHz": 10.7}}}, "ground_state": {"method": "r²SCAN", "program": "dft", "energy_above_hull_meV_per_atom": 66, "magnetic_order": "none"}, "notes_on_the_results": {"notes": ["By Löwdin's projections, Cu's d orbitals hold 9.70 electrons, and dxy + dx²−y² − (dxz + dyz)/2 − dz² is 0.00, with z along the axis of Vzz. These counts move charge from anions to cations, so they compare only between sites with like neighbours, and to about 0.03 electron. A positive imbalance makes Vzz more positive, but uneven p orbitals, which aren't counted, often outweigh it.", "At Ti, Ga1 and Ga2, a coarser mesh of k-points may change the gradient by up to a quarter, or by 0.04 × 10²¹ V/m² where it is small."]}, "run_times": {"this_property": ["r²SCAN single point with electric field gradients (6 atoms, 4,500 k-points): 17 s on 16 vCPUs (AMD EPYC).", "r²SCAN single point with electric field gradients (6 atoms, 2,304 k-points): 41 s on 4 vCPUs (AMD EPYC).", "r²SCAN single point (6 atoms, 972 k-points): 22 s on 4 vCPUs (AMD EPYC).", "Together these used 8.7 vCPU-minutes."]}}